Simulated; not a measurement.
{"formula": "La3ScMg2", "space_group": "Cmmm", "property": "plasma frequency and Fermi velocity", "method": {"name": "r²SCAN", "program": "The DFT code and BoltzTraP2 26.3.1", "known_error": "In our tests on 28 metals, its plasma frequencies missed the measured ones by 13% in the median and were mostly too high, most of all in the magnets Fe and FeSn, at 1.7 and 2.6 times the measured."}, "notes": ["BoltzTraP2 interpolated the bands from 1672 irreducible k-points. The sums over the Fermi surface are at 300 K, without spin–orbit coupling. The plasma frequency is Drude's, unscreened. All electrons are taken to have one mean free path λ, which isn't calculated. Correlations that make electrons heavier are left out.", "These are the figures of the magnetic order that is given, and can change much with that order."], "caution": "The crystal's structure or ground state is in some doubt; see the notes after the results.", "structure": {"cell": {"a": 5.595, "b": 16.847, "c": 8.038}, "sites": [["La", "4k", 0, 0, 0.2444], ["La", "8n", 0, 0.3361, 0.2531], ["Sc", "4i", 0, 0.1798, 0], ["Mg", "2b", 0.5, 0, 0], ["Mg", "2c", 0.5, 0, 0.5], ["Mg", "4j", 0, 0.1671, 0.5]], "relaxed_in": "r²SCAN", "starting_structure": "a calculated one from the Alexandria database"}, "values": {"plasma_frequency_eV": 2.4, "rms_fermi_velocity_1e5_m_per_s": 2.38, "resistivity_times_mean_free_path_1e-16_ohm_m2": 21.8, "lowest_plasma_frequency_eV": 2.3, "highest_plasma_frequency_eV": 2.49, "resistivity_times_mean_free_path_along_best_axis_1e-16_ohm_m2": 19.7, "resistivity_times_mean_free_path_along_worst_axis_1e-16_ohm_m2": 24.6, "spin_polarisation_of_current_percent": 1}, "ground_state": {"method": "r²SCAN", "program": "dft", "energy_above_hull_meV_per_atom": 49, "magnetic_order": "ferromagnetic", "kind_of_order_is_decided_in_this_method": false}, "notes_on_the_results": {"notes": ["The plasma frequency is 2.49 eV along a, 2.41 along c and 2.30 along b, with a root mean square of 2.40.", "The resistivity times λ is 19.7 × 10⁻¹⁶ Ω m² along a, 21.4 along c and 24.6 along b, with a harmonic mean of 21.8.", "The mean plasma frequency is 1.71 eV for the majority spin and 1.69 eV for the minority spin, which add in squares. In these sums the two spins have 0.64 and 0.59 states per eV and atom, with root-mean-square velocities of 2.35 and 2.42 × 10⁵ m/s. With one relaxation time, the current's spin polarisation is 1%, in favour of the majority spin.", "The remaining notes are on the crystal's structure and ground state.", "The magnetic order is undecided, since the lowest states are too close to rank with confidence. DFT often gives a metal weak moments that the real one lacks, so this one's may not be real."]}, "run_times": {"this_property": ["r²SCAN single point with band energies, 10 runs (12 atoms, 216 k-points, spin-polarised): from 36 s (bands at 45 k-points) to 2.0 min (bands at 836 k-points) on 16 vCPUs (AMD EPYC), summing to 13 min.", "BoltzTraP2, band interpolation and Boltzmann transport, 5 runs (12 atoms): from 6 s (21 bands, 102 irreducible k-points) to 19 s (23 bands, 1,672 irreducible k-points) on 4 vCPUs (Intel Xeon), summing to 46 s.", "Together these used 3.4 vCPU-hours."]}}